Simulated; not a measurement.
{"formula": "Ti4RhC2Se", "space_group": "P-6m2", "property": "relaxed structure and formation energy", "method": {"name": "r²SCAN", "program": "dft", "known_error": "On alloys and other crystals with few anions or none in our tests, it missed measured formation enthalpies by 0.05 eV per atom and volumes by 1.5% on average. Its competing phases and elements may have used any of our builds. Put on one zero, their energies agreed within 0.13 meV per atom in nine of ten, but about one magnetic run in fifty ended in another state."}, "notes": ["A learned potential took the relaxation's first steps, and DFT finished it. No distortion of lower symmetry was looked for, except any that an order of spins or orbitals brings, so the crystal may be unstable against one.", "The hull is built from a list of measured and predicted phases of these elements, in the same method. Most of those were relaxed by a learned potential and then loosely by DFT, which in a few left the potential's cell as it was.", "In our tests the cohesive energies of 22 transition metals missed by 0.4 eV per atom on average, and a compound carries its elements' errors in proportion.", "The states at the Fermi level are averaged over about 0.1 eV.", "A label such as Ti1 counts that element's sites, in the structure's order.", "Our list of phases has no other structure of this formula, so none was compared."], "values": {"formation_energy_eV_per_atom": -0.965, "energy_above_hull_meV_per_atom": 106, "cohesive_energy_eV_per_atom": 6.21, "band_gap_eV": 0.0, "states_at_fermi_level_per_eV_per_atom": 0.3, "unenhanced_sommerfeld_coefficient_mJ_per_K2_per_mol_of_atoms": 0.7, "density_g_per_cm3": 6.33, "volume_Å3_per_atom": 13.03, "magnetic_order": "none", "dimensions_of_bonding": 3, "is_polar": false, "nearest_neighbours_Å": {"Ti–C": 2.14, "Ti–Se": 2.59, "Ti–Rh": 2.67}, "neighbours": {"Ti1": "3 C at 2.14 Å, 3 Se at 2.59 Å and 9 Ti (3 at 2.92 and 6 at 3.14 Å) [TiC₃Se₃ octahedron, angles 75 to 95°]", "Ti2": "3 C at 2.15 Å, 3 Rh at 2.67 Å and 9 Ti (3 at 2.92 and 6 at 3.14 Å)", "Rh": "6 Ti at 2.67 Å and 6 Rh at 3.14 Å", "C": "6 Ti (3 at 2.14 and 3 at 2.15 Å)", "Se": "6 Ti at 2.59 Å"}, "lowest_mixture_of_other_formulas": [{"formula": "Ti2CSe", "space_group": "P6_3/mmc", "share_of_atoms": 0.5, "formation_energy_eV_per_atom": -1.22, "structure_is_by_analogy": true}, {"formula": "Ti6C5", "space_group": "C2/m", "share_of_atoms": 0.275, "formation_energy_eV_per_atom": -0.984, "structure_is_from": "Alexandria"}, {"formula": "Ti9Rh11", "space_group": "I4/m", "share_of_atoms": 0.167, "formation_energy_eV_per_atom": -0.842, "structure_is_from": "our own calculations"}, {"formula": "Ti3Rh4", "space_group": "P-1", "share_of_atoms": 0.058, "formation_energy_eV_per_atom": -0.841, "structure_is_from": "our own calculations"}], "energy_above_that_mixture_meV_per_atom": 106}, "structure": {"cell": {"a": 3.14, "c": 12.207}, "sites": [["Ti", "2g", 0, 0, 0.3488], ["Ti", "2h", "1/3", "2/3", 0.1607], ["Rh", "1a", 0, 0, 0], ["C", "2i", "2/3", "1/3", 0.2553], ["Se", "1d", "1/3", "2/3", 0.5]], "relaxed_in": "r²SCAN", "before_relaxation": {"source": "a calculated one from the Open Quantum Materials Database", "space_group": "P-6m2", "cell": {"a": 3.139, "c": 12.308}, "sites": [["Ti", "2g", 0, 0, 0.3493], ["Ti", "2h", "1/3", "2/3", 0.1622], ["Rh", "1a", 0, 0, 0], ["C", "2i", "2/3", "1/3", 0.2555], ["Se", "1d", "1/3", "2/3", 0.5]]}}, "notes_on_the_results": {"notes": ["Through its 3 C and 3 Se, Ti1 shares a face with 1 Ti, edges with 9 Ti, and corners with 9 Ti (Ti–C/Se–Ti 139 to 180°). Through its 3 C, Ti2 shares edges with 3 Ti, and corners with 9 Ti (Ti–C–Ti 94 to 180°). That count leaves out Rh.", "The formation energy is relative to ω-Ti (lower in r²SCAN than its usual form), fcc Rh, graphite and trigonal Se.", "No lower state came from starting with parallel or opposed spins."]}, "run_times": {"relaxation_and_ground_state": ["The learned potential PET-MAD, first guess at the structure, which DFT may not use (8 atoms): 12 s on 4 vCPUs (AMD EPYC).", "r²SCAN single point, 10 runs: from 6 s (8 atoms, 363 k-points, light settings) to 32 s (8 atoms, 363 k-points, spin-polarised, light settings) on 4 vCPUs (Intel Xeon), summing to 3.0 min.", "r²SCAN single point, 2 runs (16 atoms, spin-polarised, light settings): 18 s (288 k-points) and 26 s (216 k-points) on 16 vCPUs.", "r²SCAN relaxation (8 atoms, 432 k-points, 5 steps): 16 s on 4 vCPUs (Intel Xeon).", "r²SCAN relaxation (8 atoms, 1,024 k-points, 4 steps): 11 s on 16 vCPUs (Intel Xeon).", "r²SCAN single point with band energies (8 atoms, 588 k-points, bands at 204 k-points): 28 s on 4 vCPUs (Intel Xeon).", "Together these used 30 vCPU-minutes."]}}